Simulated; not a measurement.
{"formula": "Ni2Cu7", "space_group": "P-31m", "property": "magnetic moments under pressure", "method": {"name": "r²SCAN, from cells of slightly less and more volume with the shape and atoms relaxed, at 0 K", "program": "dft", "known_error": "In our tests of r²SCAN on three strongly magnetic metals, the net moment's fall with pressure was within 12% of the measured one in two of them, but three times too small in YFe₂, and in 29 crystals whose d ln m/d ln V was 1 or more, another meta-GGA found no magnetic order in half, and typically differed by a factor of two in the rest."}, "caution": "The crystal's structure or ground state is in some doubt; see the notes after the results.", "values": {"log_moment_slope_with_log_volume": null, "hydrostatic_bulk_modulus_GPa": 176}, "structure": {"cell": {"a": 4.341, "c": 6.154}, "sites": [["Ni", "2c", "1/3", "2/3", 0], ["Cu", "1a", 0, 0, 0], ["Cu", "6k", 0.3343, 0, 0.3314]], "relaxed_in": "r²SCAN", "starting_structure": "a calculated one from the Alexandria database"}, "ground_state": {"method": "r²SCAN", "program": "dft", "energy_above_hull_meV_per_atom": 20, "magnetic_order": "ferromagnetic", "kind_of_order_is_decided_in_this_method": false}, "notes_on_the_results": {"notes": ["With 2% less and more volume (steps of 0.02 in ln V), and the shape and atoms relaxed, in the same magnetic order, the pressure changes by +3.71 and −3.32 GPa, which is a bulk modulus of 176 GPa. Each 1% of volume changes a by 0.32% and c by 0.35%.", "The moments are too weak for a slope, at 0.030 μB per atom. From the squeezed cell to the stretched one, the integral of the spin density's size is 0.000, 0.030 and 0.058 μB per atom.", "The remaining notes are on the crystal's structure and ground state.", "The magnetic order is undecided, since the lowest states are too close to rank with confidence. DFT often gives a metal weak moments that the real one lacks, so this one's may not be real."]}, "run_times": {"this_property": ["r²SCAN relaxation in a fixed cell, 6 runs (9 atoms, 1,152 k-points, spin-polarised): from 23 s (1 step) to 32 s (2 steps) on 16 vCPUs (AMD EPYC), summing to 3.0 min."]}}